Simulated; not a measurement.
{"formula": "ScCu2Ga2", "space_group": "P4/nmm", "property": "optical response and colour of a metal", "method": {"name": "r²SCAN", "program": "dft", "known_error": "In our tests on 21 metals, its reflectance near 633 nm missed the measured one by 4 percentage points in the median, but by 19 to 28 in copper, TiN and AuAl₂, and in an earlier test by 38 in VN."}, "notes": ["The spectrum is that of independent particles, without local fields or spin–orbit coupling. The free electrons' damping isn't calculated, but taken as 0.1 eV. The transitions between bands are smeared by 0.1 eV, and their lifetimes, which would smooth peaks and dips, are left out.", "A reflectance is a flat surface's at normal incidence, and the colour is that of its mirror reflection in daylight. They and ε are means over polarisations. The film is free-standing and has that mean ε, and the sunlight is AM1.5G. The sphere is far smaller than the wavelength, and a value for a range is a mean over photon energy. The dip is the lowest clear local minimum from 390 to 750 nm, and its place is only rough.", "r²SCAN puts the filled d bands of Cu too high, so any transitions from them begin too low, in a true metal by some tenths of an eV.", "The lowest plasmon is taken as the first energy at which ε₁ rises through zero with an ε₂ under 2, or under 5 if that zero is sharp. The strongest peak of energy loss can lie far higher. Over 8 eV ε₁ often grazes zero, so the plasmon can be many eV wide, and another zero could have counted. Its energy hasn't been tested against measurement."], "structure": {"origin_choice": 2, "cell": {"a": 3.877, "c": 10.401}, "sites": [["Sc", "2c", 0.25, 0.25, 0.2509], ["Cu", "2a", 0.75, 0.25, 0], ["Cu", "2c", 0.25, 0.25, 0.6406], ["Ga", "2b", 0.75, 0.25, 0.5], ["Ga", "2c", 0.25, 0.25, 0.8621]], "relaxed_in": "r²SCAN", "starting_structure": "a calculated one from the Alexandria database"}, "values": {"unscreened_plasma_energy_of_free_electrons_eV": 5.97, "least_unscreened_plasma_energy_over_polarisations_eV": 5.55, "polarisation_of_plasmon_and_onset": "across c", "lowest_plasmon_eV": 14.29, "interband_onset_eV": null, "reflectance_percent": {"450 nm": 45, "550 nm": 45, "633 nm": 52, "650 nm": 53}, "permittivity_at_633_nm": {"ε1": -3.5, "ε2": 12}, "dip_in_reflectance": {"wavelength_nm": 520, "reflectance_percent": 44}, "interband_ε2": {"0.5 eV": 46, "0.75 eV": 43, "1 eV": 29, "1.25 eV": 21, "1.5 eV": 14, "2 eV": 11, "3 eV": 17, "5 eV": 6.3}, "plasmonic_quality_−ε1/ε2_at_633_nm": 0.3, "colour_CIELAB": {"L*": 74, "a*": 6, "b*": 1, "C*": 6}, "sunlight_absorbed_by_an_opaque_piece_percent": 36, "daylight_through_a_10_nm_film_percent": 36, "width_of_hyperbolic_range_eV": 0.0, "absorption_of_a_small_sphere_in_water_um2_per_um3": {"400 to 700 nm": 18, "700 to 1350 nm": 5.5}, "mean_interband_ε2_from_800_to_2500_nm": 30}, "ground_state": {"method": "r²SCAN", "program": "dft", "energy_above_hull_meV_per_atom": 53, "magnetic_order": "none"}, "notes_on_the_results": {"notes": ["The free electrons' plasma energy is 5.97 eV (6.2 across c and 5.5 along c). The plasmon is given for light polarised across c, where the crystal conducts best. That polarisation's ε₁ first rises through zero at 2.28 eV, but with an ε₂ of 11 that is too damped to count as a plasmon. The lowest zero that is sharp, or has little loss, is the plasmon at 14.29 eV.", "Up to 8 eV, the mean ε₂ of the transitions between bands has a local peak of 17 at 3.0 eV. For light polarised across c, the ε₂ of the transitions between bands is already over 1 at 0.3 eV, the lowest energy that is looked at, so no onset is given. A clear window, in which it stays under 1 just above the plasmon, is looked for only where the plasmon lies under 5 eV.", "At 633 nm, depending on the polarisation, it reflects 54% across c and 49% along c, a contrast of 5 points.", "The absorption of a small sphere of it in water has no strong, clear peak between 0.5 and 5 eV, but rises to 78 μm² per μm³ by 5 eV. The sphere's plasmon needs ε₁ near −3.5 and a small ε₂.", "From 3.02 eV to 3.45 eV, ε₁ is negative for one polarisation and positive for another, and that is the widest of several such stretches. But to count as hyperbolic it has to be larger in size than ε₂ in both, and no such range is 0.05 eV wide. Within that stretch it comes nearest at 3.08 eV, where ε is −1.7 + 18i across c and 1.4 + 14i along c.", "The remaining notes are on the crystal's structure and ground state.", "Another structure of this formula, one from Alexandria in space group Immm, lies 16 meV per atom below the crystal."]}, "run_times": {"this_property": ["r²SCAN single point with independent-particle optics (10 atoms, 384 k-points, 192-point k-mesh for the optics, 136 bands, k·p interpolation between the k-points): 1.8 min on 4 vCPUs (Intel Xeon)."]}}